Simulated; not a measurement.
{"formula": "Rb3PaU3Se8", "space_group": "R-3m", "property": "magnetic ground state among collinear orders", "method": {"name": "r²SCAN+rVV10", "program": "dft", "known_error": "On compounds of Ce, Yb and the actinides in our tests, it told rightly whether a magnet has a net moment or is an antiferromagnet in 29 of 41, and gave moments to 30 of 43 that have no magnetic order. Its competing phases and elements may have used any of our builds. Put on one zero, their energies agreed within 0.13 meV per atom in nine of ten, but about one magnetic run in fifty ended in another state."}, "notes": ["The moments are spins alone, and a site's is that within a sphere whose radius is about 0.4 of its atom's shortest bond.", "A label such as Se1 counts that element's sites, in the structure's order.", "Few compounds of Pa have been made, so a missing competing phase is likelier than usual.", "A partly filled 5f shell has several states in r²SCAN, and a calculation can end in one that is up to 0.1 eV per atom above the lowest, with another gap and another ranking of the magnetic orders.", "The moments on protactinium and uranium are the spins alone, without the orbital moment, which opposes the spin and is usually as large or larger. The real moments on protactinium and uranium, and their order, may be quite different, or they may vanish.", "r²SCAN puts the filled 5f levels of protactinium and uranium too high and the empty ones too low, so the real gap may be much wider than r²SCAN's."], "caution": "Some of these results are doubtful; see the notes after them.", "structure": {"cell": {"a": 8.534, "c": 24.054}, "sites": [["Rb", "9d", 0.5, 0, 0.5], ["Pa", "3a", 0, 0, 0], ["U", "9e", 0.5, 0, 0], ["Se", "6c", 0, 0, 0.2659], ["Se", "18h", 0.1636, 0.8364, 0.0658]], "relaxed_in": "r²SCAN+rVV10", "starting_structure": "a calculated one from the Alexandria database"}, "values": {"magnetic_order": "ferromagnetic", "kind_of_order_is_decided_in_this_method": false, "net_moment_μB_per_formula_unit": 10.0, "magnetisation_T": 0.23, "site_moments_μB": {"Pa": 1.07, "U": 2.64, "Se1": -0.04, "Se2": -0.04}}, "ground_state": {"method": "r²SCAN+rVV10", "program": "dft", "energy_above_hull_meV_per_atom": 10}, "notes_on_the_results": {"notes": ["The lowest orders that were compared lie within 1 meV per magnetic atom of each other, so in this method the crystal would order only below about 10 K, if at all, unless other pairs of spins couple more strongly.", "The magnetic order is undecided, since the lowest states are too close to rank with confidence. One of them has opposed spins and no net moment, and the values are for another.", "This is the lowest state found from 11 collinear starts. With the two compared states relaxed and with the full k-points, the best other state of short period, in which the share of pairs that are opposed is none of Pa–U at 4.23 Å, none of U–U at 4.23 Å and all of Pa–U at 8.45 Å, lies 0.1 meV per Pa or U atom higher. An order that turns over less often, as with two layers up and two down, or unevenly, as with one spin in four, lies closer to parallel spins, at +0.1 meV per Pa or U atom with the full k-points, but isn't counted as the best other state.", "Its bands and formation energy have no values with spin–orbit coupling, since the further runs for that didn't find the crystal's gap again, even without the coupling.", "The sizes of their spin moments in μB with the coupling, and in brackets without it, are: Pa 0.91 (1.05), U 2.48 (2.63), net 9.56 (10.00) per formula unit."]}}